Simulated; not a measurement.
{"formula": "CuMnHfS4", "space_group": "Imma", "property": "electronic permittivity and Born charges", "method": {"name": "HSE06 perturbation theory, with the ions held, on the structure from r²SCAN, in its magnetic order", "program": "dft", "known_error": "In our tests of HSE06 on 15 magnetic insulators, beside four in which it gave no value or didn't finish, the electronic permittivity was typically 6% from the measured one, and no crystal's mean error was much over 10%, except in two compounds of Eu, whose values were 20 and 51% too high."}, "notes": ["HSE06, or a U, can also open a gap in a crystal that is really a metal, and an insulator's response then doesn't apply to it.", "The indices and the reflectance, at normal incidence, hold well below the gap and above the vibrations, and the polarisability is by Clausius and Mossotti's relation. A single permittivity is a mean over directions, and the single index and the reflectance follow from the mean electronic permittivity. The principal indices are listed lowest first, and the birefringence is their spread.", "Tensors have x along a and y in the plane of a and b, and a Born tensor is that of the atom at its site's listed position, with a row for each direction of the field. An element's sites are numbered in the structure's order.", "The structure's stability wasn't tested in HSE06.", "The remaining notes are on the crystal's structure and ground state.", "r²SCAN can give a metal moments that are too large, or that the real one lacks, and can choose the wrong order."], "caution": "Some of these results are doubtful; see the notes after them.", "values": {"electronic_permittivity": 13.5, "refractive_index": 3.68, "principal_refractive_indices": [3.394, 3.74, 3.891], "birefringence": 0.497, "reflectance_below_the_gap": 0.328, "electronic_polarisability_Å3_per_formula_unit": 25.7, "electronic_permittivity_tensor": [[14.0, 0, 0], [0, 15.1, 0], [0, 0, 11.5]], "born_charges_e": [{"site": "Cu", "mean": 0.72, "tensor": [[0.36, 0, 0], [0, 1.04, 0], [0, 0, 0.77]]}, {"site": "Mn", "mean": 2.27, "tensor": [[0.46, 0, 0], [0, 4.09, 0.94], [0, 0.61, 2.27]]}, {"site": "Hf", "mean": 5.53, "tensor": [[7.39, 0, 2.44], [0, 4.24, 0], [-0.5, 0, 4.97]]}, {"site": "S1", "mean": -2.74, "tensor": [[-3.56, 0, 0], [0, -2.64, -0.32], [0, 0.34, -2.03]]}, {"site": "S2", "mean": -1.52, "tensor": [[-0.55, 0, -0.92], [0, -2.04, 0], [-0.17, 0, -1.96]]}]}, "structure": {"cell": {"a": 7.162, "b": 7.097, "c": 10.498}, "sites": [["Cu", "4e", 0, 0.25, 0.6124], ["Mn", "4a", 0, 0, 0], ["Hf", "4c", 0.25, 0.25, 0.25], ["S", "8h", 0, 0.0014, 0.2506], ["S", "8i", 0.2308, 0.25, 1.005]], "relaxed_in": "r²SCAN", "starting_structure": "a calculated one, made by putting other elements into a structure from the Materials Project or the Crystallography Open Database and relaxing it with the learned potential PET-OMat"}, "ground_state": {"method": "r²SCAN", "program": "dft", "energy_above_hull_meV_per_atom": 2, "magnetic_order": "antiferromagnetic", "kind_of_order_is_decided_in_this_method": false}, "notes_on_the_results": {"notes": ["The DFT code puts the error of ε∞ from its k-points at 0.52, or 3.8% of its mean, which is within the 5% that we allow.", "The crystal has no gap in r²SCAN, and a separate run found one of 0.40 eV in HSE06. That gap is without spin–orbit coupling, which could narrow or close it.", "Where the gap without exact exchange is narrow or closed, as it is here, HSE06's electronic permittivity can be far off.", "The remaining notes are on the crystal's structure and ground state.", "The magnetic order is undecided, since the lowest states are too close to rank with confidence.", "Against the structure on which the magnetic orders were first compared, the lowest one's relaxation strains the crystal by up to 3.2% and shifts atoms by up to 0.06 Å.", "The ground state's bands, in r²SCAN, touch or overlap only slightly, and that functional can close a real gap."]}, "run_times": {"this_property": ["HSE06 single point (14 atoms, 3×3×3 k-mesh, spin-polarised): 32 s on 16 vCPUs (AMD EPYC).", "HSE06 DFPT permittivity and Born charges with their ground state (14 atoms, 3×3×3 k-mesh, 6×6×6 k-mesh for the field's response in a reduced basis, 2×2×2 k-mesh for the exact exchange in that response, spin-polarised): 62 min on 32 vCPUs (AMD EPYC).", "Together these used 33 vCPU-hours."]}}